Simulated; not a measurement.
{"material": "amorphous Al₀.₇Mg₀.₃O₁.₃₅ on GaN", "family": "amorphous insulators on GaN and silicon carbide", "design": {"channel": "GaN", "host": "Al", "guest": "Mg", "share": 0.3, "nitrogen": 0}, "what": "one cell of amorphous Al₀.₇Mg₀.₃O₁.₃₅", "formula": "Al38Mg16O73", "method": "Quenched from the melt with the learned potential PET-MAD, which also gave the vibrations, and relaxed with its cell in r²SCAN (our DFT code). The gap with vibrations is from one snapshot, so its difference from the gap at rest is noisy. A gap is at Γ. It passes over one filled level for every 20 anions, and up to as many empty ones that are spread over fewer than ten atoms. Our DFT code is version 0.2.0, and VASP is version 6.6.1, in our patched build r10. PET-MAD gives forces in two ways, as the gradient of its energy and by a quicker direct prediction, which needn't agree with it. This cell was quenched with the gradient, and the glasses in the method's own check against measurements with the direct forces. The optical permittivity is from r²SCAN in VASP.", "check_against_measurements": {"summary": "Barriers for holes were compared with 18 photoemission values from three groups, mostly of simple oxides on GaN. A change of insulator within one group's values was 0.63 eV off, against 1.03 eV for predicting no change, but among the metal oxides alone it was hardly better than predicting no change. Barriers for electrons failed the same check (1.6 eV off, no better than no change), and oxynitrides, the interface's own dipole and the other properties are unchecked.", "properties": {"barrier for holes": {"bar": "missed, with an error in a change of 0.63 eV, where 0.5 was allowed and predicting no change gives 1.03", "least_change_taken_as_resolved": "0.65 eV"}}, "failed": {"barrier for electrons": "an error in a change of 1.63 eV, against a bar of 0.50 and 1.60 for predicting no change"}}, "known_limit": "Against 12 measured cases on GaN and SiC, ten of this method's conduction edges were within about 0.8 eV, as often high as low. MgO's was about 3 eV too low, and that of an oxide of Al and Ti 1.5 eV too high. So a change in the barrier for electrons between insulators was no better than predicting none.", "caveats": ["By our own rule, a cell is partly crystallised if its cations' strongest Bragg peak is over half a perfect crystal's. Glassy ones have 0.15 to 0.4 of it, and some lie between.", "The hybrid's gaps of these glasses can miss those of real films by about 2 eV either way. Silica's is 9.9 eV against a measured 8.9 (Afanas'ev and Stesmans, 2000), and MgO's barriers on GaN are 2.3 eV for holes and 0.1 for electrons, against a measured 1.2 and 2.8 (Supardan and colleagues, 2019)."], "quench_ps": 14.1, "partly_crystallised": false, "density_g_cm3": 2.947, "optical_permittivity_zz": 2.704, "gap_ev": {"r2scan": 4.08, "hse06": 5.131, "dielectric_dependent_pbe0": 7.053, "dielectric_dependent_pbe0_with_vibrations": 6.686}, "cations": {"Al": {"anions_around": 4.368, "median_bond_angstrom": 1.79}, "Mg": {"anions_around": 4.75, "median_bond_angstrom": 2.054}}, "largest_force_left_ev_angstrom": 0.019, "structure_from_learned_potential": {"lattice_angstrom": [[11.323, 0.0, 0.0], [0.0, 11.323, 0.0], [0.0, 0.0, 11.323]], "sites_fractional": [["Mg", 0.372, 0.2698, 0.6704], ["O", 0.9526, 0.4114, 0.2825], ["Mg", 0.7157, 0.2031, 0.4344], ["O", 0.741, 0.2611, 0.0432], ["Al", 0.0918, 0.6014, 0.5222], ["Mg", 0.2264, 0.3555, 0.4538], ["Mg", 0.0379, 0.1019, 0.5071], ["Al", 0.6245, 0.212, 0.7008], ["Al", 0.6613, 0.0258, 0.305], ["O", 0.9759, 0.6286, 0.8878], ["O", 0.9477, 0.1869, 0.9401], ["O", 0.7833, 0.8146, 0.1028], ["Al", 0.9341, 0.0438, 0.2531], ["Al", 0.6328, 0.7672, 0.4161], ["O", 0.2344, 0.9471, 0.1626], ["Al", 0.992, 0.4807, 0.9025], ["O", 0.3354, 0.6929, 0.0856], ["Mg", 0.7936, 0.0974, 0.916], ["O", 0.2711, 0.4115, 0.6158], ["Al", 0.6572, 0.8971, 0.0604], ["O", 0.7212, 0.9469, 0.6743], ["O", 0.968, 0.1299, 0.68], ["O", 0.3963, 0.5704, 0.2813], ["Al", 0.6093, 0.9748, 0.5688], ["O", 0.5709, 0.3928, 0.2099], ["O", 0.5606, 0.3539, 0.6677], ["Al", 0.8418, 0.6397, 0.5601], ["O", 0.9494, 0.9925, 0.1042], ["O", 0.0658, 0.3858, 0.796], ["O", 0.5723, 0.1584, 0.3356], ["O", 0.2037, 0.5289, 0.9105], ["Al", 0.2561, 0.0118, 0.0131], ["Al", 0.706, 0.3674, 0.9051], ["O", 0.1577, 0.9992, 0.5888], ["O", 0.7181, 0.5593, 0.6058], ["O", 0.5936, 0.7622, 0.5768], ["Al", 0.8951, 0.3, 0.0428], ["Al", 0.2924, 0.2287, 0.1659], ["O", 0.9226, 0.9636, 0.525], ["O", 0.1277, 0.5967, 0.6767], ["O", 0.6516, 0.6847, 0.2793], ["O", 0.4353, 0.2377, 0.0983], ["Al", 0.0461, 0.2802, 0.28], ["O", 0.3837, 0.0571, 0.9436], ["Mg", 0.3725, 0.5546, 0.552], ["Mg", 0.4883, 0.7034, 0.2057], ["O", 0.6468, 0.131, 0.5712], ["O", 0.1015, 0.8181, 0.7717], ["Al", 0.9275, 0.8333, 0.44], ["O", 0.3237, 0.1288, 0.2784], ["Al", 0.741, 0.8746, 0.8122], ["O", 0.0014, 0.4294, 0.0572], ["Al", 0.1079, 0.8519, 0.9215], ["O", 0.8595, 0.3958, 0.9035], ["Al", 0.8766, 0.9957, 0.6693], ["Al", 0.4172, 0.0211, 0.7926], ["O", 0.7541, 0.3529, 0.4901], ["O", 0.801, 0.1005, 0.3188], ["O", 0.5067, 0.1511, 0.7763], ["O", 0.6683, 0.7352, 0.8202], ["O", 0.3593, 0.3755, 0.8153], ["O", 0.6983, 0.5736, 0.0565], ["O", 0.3459, 0.445, 0.0749], ["Al", 0.3354, 0.8078, 0.4026], ["Al", 0.4864, 0.3878, 0.0826], ["O", 0.8904, 0.725, 0.6764], ["O", 0.8819, 0.949, 0.8199], ["Al", 0.2176, 0.0185, 0.2989], ["Mg", 0.1587, 0.8272, 0.6033], ["O", 0.3524, 0.1814, 0.5151], ["O", 0.0684, 0.7929, 0.065], ["O", 0.0551, 0.7507, 0.4875], ["Mg", 0.4172, 0.7945, 0.9481], ["Mg", 0.9155, 0.3925, 0.4489], ["O", 0.9367, 0.8852, 0.2931], ["Al", 0.6396, 0.4356, 0.5542], ["Al", 0.3301, 0.5716, 0.9887], ["Al", 0.4957, 0.4666, 0.8033], ["O", 0.3798, 0.3393, 0.3545], ["O", 0.2568, 0.8547, 0.9695], ["O", 0.2386, 0.753, 0.2886], ["O", 0.526, 0.4902, 0.4666], ["Mg", 0.1752, 0.4303, 0.0787], ["O", 0.4789, 0.7931, 0.3577], ["O", 0.9057, 0.656, 0.1914], ["Al", 0.6231, 0.6341, 0.9388], ["Al", 0.4825, 0.4514, 0.3245], ["O", 0.951, 0.5386, 0.5169], ["Al", 0.4235, 0.1941, 0.3782], ["Al", 0.2188, 0.7919, 0.1286], ["O", 0.6513, 0.5096, 0.8297], ["O", 0.6292, 0.0149, 0.1573], ["O", 0.0744, 0.0806, 0.3241], ["Mg", 0.1227, 0.0585, 0.7508], ["O", 0.7999, 0.7422, 0.451], ["O", 0.478, 0.5886, 0.6914], ["O", 0.4353, 0.8677, 0.7986], ["O", 0.1946, 0.1544, 0.065], ["O", 0.2898, 0.955, 0.42], ["O", 0.3097, 0.7411, 0.5438], ["O", 0.5593, 0.7762, 0.0455], ["O", 0.1826, 0.3243, 0.221], ["O", 0.1398, 0.5648, 0.1835], ["Al", 0.6254, 0.6506, 0.6903], ["Al", 0.9351, 0.824, 0.1458], ["Al", 0.3106, 0.0393, 0.5665], ["O", 0.6804, 0.9655, 0.9253], ["Al", 0.2447, 0.5954, 0.2907], ["O", 0.0567, 0.2775, 0.4414], ["O", 0.2004, 0.5362, 0.4294], ["O", 0.2939, 0.0989, 0.7249], ["O", 0.7412, 0.2358, 0.8005], ["O", 0.4534, 0.9708, 0.5986], ["O", 0.4652, 0.5951, 0.9178], ["O", 0.9685, 0.2065, 0.1617], ["Al", 0.0158, 0.6862, 0.7549], ["Al", 0.9895, 0.5283, 0.1884], ["O", 0.6511, 0.9304, 0.4225], ["Mg", 0.4285, 0.2257, 0.9173], ["Al", 0.0389, 0.1056, 0.037], ["Mg", 0.6098, 0.2047, 0.1553], ["Al", 0.7512, 0.6681, 0.1642], ["Al", 0.205, 0.4566, 0.7596], ["Mg", 0.9297, 0.2694, 0.7828], ["Mg", 0.4378, 0.7951, 0.6474], ["O", 0.5495, 0.3586, 0.9417], ["O", 0.1123, 0.0117, 0.9242]]}, "structure_after_r2scan": {"lattice_angstrom": [[11.076, 0.165, 0.225], [0.165, 11.486, -0.096], [0.225, -0.096, 11.446]], "sites_fractional": [["Mg", 0.3593, 0.2639, 0.674], ["O", 0.9477, 0.4142, 0.2854], ["Mg", 0.7213, 0.2036, 0.4364], ["O", 0.7422, 0.2618, 0.0447], ["Al", 0.0903, 0.6067, 0.5279], ["Mg", 0.2223, 0.3591, 0.4619], ["Mg", 0.0369, 0.1086, 0.5055], ["Al", 0.631, 0.2123, 0.7012], ["Al", 0.6603, 0.0285, 0.3035], ["O", 0.9575, 0.6234, 0.8917], ["O", 0.9569, 0.1782, 0.9358], ["O", 0.7863, 0.8194, 0.1124], ["Al", 0.938, 0.0337, 0.261], ["Al", 0.6268, 0.7691, 0.4106], ["O", 0.2459, 0.9441, 0.1642], ["Al", 0.9863, 0.4795, 0.9089], ["O", 0.3382, 0.6851, 0.0958], ["Mg", 0.8068, 0.0827, 0.9021], ["O", 0.27, 0.4147, 0.6198], ["Al", 0.6634, 0.9027, 0.0594], ["O", 0.7131, 0.9298, 0.6682], ["O", 0.9505, 0.1529, 0.6598], ["O", 0.4016, 0.5698, 0.2828], ["Al", 0.61, 0.9712, 0.5654], ["O", 0.5706, 0.3849, 0.2076], ["O", 0.5675, 0.3506, 0.6652], ["Al", 0.8389, 0.652, 0.5701], ["O", 0.9552, 0.9904, 0.112], ["O", 0.0733, 0.3902, 0.8044], ["O", 0.5707, 0.1592, 0.3494], ["O", 0.2119, 0.5451, 0.906], ["Al", 0.2658, 0.0038, 0.012], ["Al", 0.7078, 0.3498, 0.9089], ["O", 0.1442, 0.9957, 0.5998], ["O", 0.7135, 0.5675, 0.606], ["O", 0.5776, 0.7629, 0.5679], ["Al", 0.8992, 0.2953, 0.0412], ["Al", 0.2914, 0.2174, 0.1625], ["O", 0.9113, 0.9785, 0.5114], ["O", 0.1214, 0.6019, 0.6792], ["O", 0.654, 0.6829, 0.2803], ["O", 0.4356, 0.235, 0.0968], ["Al", 0.0447, 0.2841, 0.2758], ["O", 0.3901, 0.0575, 0.937], ["Mg", 0.3696, 0.5516, 0.5532], ["Mg", 0.4887, 0.7069, 0.2042], ["O", 0.6877, 0.1195, 0.5826], ["O", 0.0965, 0.8111, 0.7851], ["Al", 0.9218, 0.8403, 0.4428], ["O", 0.3258, 0.1295, 0.2795], ["Al", 0.7696, 0.853, 0.788], ["O", 0.0011, 0.4311, 0.0587], ["Al", 0.1255, 0.8435, 0.9291], ["O", 0.8627, 0.3854, 0.907], ["Al", 0.8426, 0.0316, 0.6436], ["Al", 0.4123, 0.0255, 0.7843], ["O", 0.7555, 0.3528, 0.4903], ["O", 0.8013, 0.0994, 0.3177], ["O", 0.5034, 0.1527, 0.7639], ["O", 0.6605, 0.7255, 0.8111], ["O", 0.3596, 0.3734, 0.8145], ["O", 0.6996, 0.5866, 0.0501], ["O", 0.3498, 0.45, 0.0675], ["Al", 0.3249, 0.8101, 0.4036], ["Al", 0.4856, 0.3816, 0.0835], ["O", 0.8749, 0.7357, 0.6987], ["O", 0.8935, 0.9725, 0.7798], ["Al", 0.222, 0.0189, 0.2982], ["Mg", 0.146, 0.8279, 0.6124], ["O", 0.3326, 0.1839, 0.5154], ["O", 0.0787, 0.7875, 0.0688], ["O", 0.0417, 0.7539, 0.5019], ["Mg", 0.4442, 0.7957, 0.9346], ["Mg", 0.9169, 0.4006, 0.4528], ["O", 0.9435, 0.879, 0.2958], ["Al", 0.6408, 0.441, 0.5562], ["Al", 0.3378, 0.5773, 0.9877], ["Al", 0.5015, 0.456, 0.7987], ["O", 0.3786, 0.3428, 0.3633], ["O", 0.2751, 0.8478, 0.9721], ["O", 0.2317, 0.7532, 0.2932], ["O", 0.5281, 0.4889, 0.4657], ["Mg", 0.1797, 0.4323, 0.0803], ["O", 0.4726, 0.7952, 0.3578], ["O", 0.9065, 0.657, 0.1892], ["Al", 0.6418, 0.611, 0.9172], ["Al", 0.4841, 0.4493, 0.3265], ["O", 0.9484, 0.5447, 0.5267], ["Al", 0.4153, 0.1973, 0.3822], ["Al", 0.2281, 0.7923, 0.1339], ["O", 0.6631, 0.4837, 0.8281], ["O", 0.6383, 0.0266, 0.1546], ["O", 0.0743, 0.0806, 0.3238], ["Mg", 0.0718, 0.036, 0.76], ["O", 0.7962, 0.749, 0.4608], ["O", 0.4761, 0.5748, 0.6907], ["O", 0.4327, 0.8733, 0.7874], ["O", 0.198, 0.142, 0.0672], ["O", 0.2812, 0.9583, 0.4232], ["O", 0.299, 0.7476, 0.5447], ["O", 0.5473, 0.8055, 0.0658], ["O", 0.1845, 0.3217, 0.2119], ["O", 0.1389, 0.5581, 0.1935], ["Al", 0.6059, 0.6609, 0.6787], ["Al", 0.9401, 0.8195, 0.1501], ["Al", 0.2963, 0.0442, 0.5714], ["O", 0.7139, 0.939, 0.9183], ["Al", 0.2462, 0.5964, 0.2915], ["O", 0.0581, 0.2823, 0.4351], ["O", 0.2032, 0.5412, 0.4337], ["O", 0.284, 0.1009, 0.7253], ["O", 0.7412, 0.2248, 0.8058], ["O", 0.4507, 0.9831, 0.5919], ["O", 0.477, 0.5982, 0.9142], ["O", 0.9724, 0.212, 0.1562], ["Al", 0.0096, 0.6848, 0.7664], ["Al", 0.9866, 0.5266, 0.1926], ["O", 0.6478, 0.9306, 0.4167], ["Mg", 0.428, 0.2242, 0.9155], ["Al", 0.0418, 0.101, 0.0415], ["Mg", 0.616, 0.2064, 0.1591], ["Al", 0.7512, 0.6747, 0.1591], ["Al", 0.2118, 0.4608, 0.7668], ["Mg", 0.9395, 0.2737, 0.7827], ["Mg", 0.4233, 0.8154, 0.6344], ["O", 0.5472, 0.3508, 0.9405], ["O", 0.1168, 0.9991, 0.9306]]}, "run_times": ["r²SCAN and HSE06 on the channel's crystal in our DFT code (4 atoms): 11 s on 16 vCPUs (Intel Xeon).", "melt and quench of the insulator on the channel with PET-MAD, 10 runs (311 atoms): 880 to 2,045 s each on 16 vCPUs (AMD EPYC, Intel Xeon).", "r²SCAN relaxation of the stack in our DFT code, 10 runs (401 atoms): 300 to 602 s each on 16 vCPUs (AMD EPYC, Intel Xeon).", "melt, quench and vibrations of the glass with PET-MAD, on its energy's gradient, 6 runs (127 atoms): 3,859 to 5,765 s each on 4 vCPUs (AMD EPYC).", "r²SCAN relaxation of the glass in our DFT code, 6 runs (127 atoms): 131 to 364 s each on 16 vCPUs (AMD EPYC, Intel Xeon).", "levels of the glass in our DFT code, once with HSE06 and twice with dielectric-dependent PBE0, 6 runs (127 atoms): 166 to 451 s each on 16 vCPUs (AMD EPYC, Intel Xeon)."]}